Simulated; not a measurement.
{"material": "HfO2, as a (101) film at +3% biaxial strain", "wanted": "its permittivity, stiffness and piezoelectric constants", "series": ["HfO2, in a cell of 32 formula units, as a film at +3% strain: the film's plane changes", "Fluorite oxides, in a cell of 32 formula units, as a (101) film at +3% strain: the host changes", "HfO2, in a cell of 32 formula units, as a (101) film: the strain changes"], "method": "Plane-wave PAW DFT in our DFT code, at 0 K, in a neutral periodic cell of 32 formula units, Hf32O64, with a smooth cutoff centred at 570 eV (510 in HSE06). Structures were searched with the learned potential PET-MAD, and relaxed on the forces of r²SCAN+rVV10. The film is a bulk cell with no surfaces, whose plane is held at this strain from the same composition's stress-free polar phase (positive is tensile). It can stretch and shear out of that plane. The other phases are clamped to that plane, each in the lowest of the orientations that fit it best. One that wasn't found may last in an orientation that fits less well. Values in r²SCAN, PBEsol and LDA are each relaxed again in that functional, on its own lattice. Gaps are between the last filled and the first empty level on four k-points that include Γ, after a search for lower electronic states, and HSE06's are on the r²SCAN+rVV10 structures. Optical permittivities and Born charges are by perturbation theory, on k-points that our DFT code refines. The ions' harmonic response, the stiffness and the Berry phases are by finite differences on the k-point (¼, ¼, ¼).", "definitions": "Permittivities are relative and at fixed strain, stiffnesses are at fixed field, and piezoelectric constants are the proper ones. All are those of one domain, with no part from moving walls, hopping defects or a change of phase. Axes 1, 2 and 3 are x, y and z, which lie along or near each cell's a, b and c. In the polar phase a is the long axis, and c points along the polarisation as counted from the fluorite structure. The tetragonal phase has a cell like the fluorite's, and its fourfold axis is that of its largest shift, which is usually a. d33f is along the normal of the film, with the plane across it clamped. A mean is a third of the trace. Stiffnesses are the slopes of the stress in the strained state, and C13 is that of σ3. The effective polar frequency is that at which one vibration with all the Born charges' strength would give the ions' part of the permittivity. The shifts are means along axis 3, for a field or a strain along it, and linearity is tested only there. Coordinations are Hoppe's effective ones.", "known_errors": ["Mean errors of r²SCAN+rVV10 against measurements at room temperature, with marks that were set beforehand: monoclinic and polar fluorites' static permittivity, 17% on 4 values (mark 25%); bulk yttria-stabilised zirconia's static permittivity, 21% on 4 values (mark 20%) and 44% on 1 change with doping, which misses; doped tetragonal and cubic films' static permittivity, 41% on 6 values (mark 25%), which misses; yttria-stabilised zirconia's optical permittivity, 9% on 1 value (mark 10%).", "For HfO2 and its alloys alone, the sizes were off by these amounts: static permittivity −31 to +145% (8 values).", "For ZrO2 and its alloys alone, the sizes were off by these amounts: static permittivity −11 to +27% (6 values); optical permittivity +9% (1 value).", "Laboratories differ by up to about half on these permittivities. Stiffnesses, piezoelectric constants, strained films and uncompensated vacancies weren't checked against measurements.", "Against denser k-meshes, in one or two doped cells, the semilocal permittivities, stiffnesses and e33 moved by 0.2% at most, and the shears' e by under 2%, but the one k-point splits tetragonal HfO2's two equal principal values by up to 6%.", "In 16 polar cells VASP, along our DFT code's patterns of shifts, differed on average by 2.9% in the ions' part of ε33, 3.7% in e33 and 0.6% in C33.", "In 3 doped hafnias, the standard deviation between two or three quasi-random arrangements was 0 to 2% in the monoclinic phase's mean static permittivity, 1 to 5% in the polar one's, 18 to 39% in the tetragonal one's and 7 to 43% in e33.", "In 5 doped zirconias, the standard deviation between two or three quasi-random arrangements was 0 to 1% in the monoclinic phase's mean static permittivity, 1 to 10% in the polar one's, 2 to 7% in the tetragonal one's and 3 to 32% in e33."], "doubts": ["Some of these results are doubtful; see the notes after them."], "phases": {"polar orthorhombic (Pca2₁)": {"mean_static_permittivity": {"r²SCAN+rVV10": 25.3, "r²SCAN": 27.7, "PBEsol": 27.3, "LDA": 25.0}, "static_permittivity_normal_to_the_film": {"r²SCAN+rVV10": 21.9, "r²SCAN": 24.2, "PBEsol": 23.3, "LDA": 21.4}, "static_permittivity_11_22_33": {"r²SCAN+rVV10": [19.9, 28.9, 27.2], "r²SCAN": [20.1, 30.6, 32.4], "PBEsol": [21.3, 31.5, 29.1], "LDA": [20.4, 29.1, 25.3]}, "mean_optical_permittivity": {"r²SCAN+rVV10": 4.72, "r²SCAN": 4.68, "PBEsol": 5.12, "LDA": 5.15}, "e33_C_per_m2": {"r²SCAN+rVV10": -2.07, "r²SCAN": -3.09, "PBEsol": -2.1, "LDA": -1.69}, "e31_C_per_m2": {"r²SCAN+rVV10": -3.72, "r²SCAN": -5.99, "PBEsol": -3.82, "LDA": -2.56}, "e32_C_per_m2": {"r²SCAN+rVV10": -2.13, "r²SCAN": -3.41, "PBEsol": -2.22, "LDA": -1.62}, "e15_C_per_m2": {"r²SCAN+rVV10": -0.56, "r²SCAN": -0.88, "PBEsol": -0.57, "LDA": -0.35}, "e24_C_per_m2": {"r²SCAN+rVV10": 0.62, "r²SCAN": 0.52, "PBEsol": 0.68, "LDA": 0.79}, "d33f_pm_per_V": {"r²SCAN+rVV10": -2.37, "r²SCAN": -3.3, "PBEsol": -2.34, "LDA": -1.72}, "C11_C22_C33_GPa": {"r²SCAN+rVV10": [250, 387, 377], "r²SCAN": [115, 341, 349], "PBEsol": [235, 366, 359], "LDA": [322, 404, 384]}, "C23_C13_C12_GPa": {"r²SCAN+rVV10": [101, 53, 63], "r²SCAN": [68, -8, -12], "PBEsol": [97, 53, 59], "LDA": [117, 89, 102]}, "C44_C55_C66_GPa": {"r²SCAN+rVV10": [83, 50, 108], "r²SCAN": [80, 2, 97], "PBEsol": [77, 42, 101], "LDA": [82, 66, 115]}, "gap_eV": {"r²SCAN+rVV10": 4.85, "r²SCAN": 4.88, "PBEsol": 4.26, "LDA": 4.21, "HSE06": 6.02}, "lattice_constants_A": {"r²SCAN+rVV10": [5.254, 5.169, 5.056], "r²SCAN": [5.278, 5.181, 5.066], "PBEsol": [5.25, 5.168, 5.053], "LDA": [5.198, 5.127, 5.012]}, "what_explains_them_in_r²SCAN+rVV10": {"angles_deg": [90.0, 93.1, 90.0], "volume_per_cation_site_A3": 34.28, "density_g_per_cm3": 10.195, "by_element": {"Hf": {"coordination": 6.6, "bond_A": 2.144, "bader_charge_e": 2.74, "mean_born_charge_e": 5.21, "shift_against_O_pm_per_MV_per_cm": 0.94, "shift_against_O_pm_per_percent_of_strain": -1.37}, "O": {"coordination": 3.4, "bond_A": 2.145, "bader_charge_e": -1.37, "mean_born_charge_e": -2.6}}, "mean_stress_in_the_plane_GPa": 10.0, "anions'_mean_polar_shift_A": 0.249, "effective_polar_frequency_per_cm": 272, "ions'_part_of_the_permittivity_33": {"linear": 22.5, "between fields of ±1 MV/cm": 22.6}, "with_the_ions_clamped": {"e33_C_per_m2": 0.58, "C33_GPa": 436}, "ions'_part_of_e33_C_per_m2": {"linear": -2.65, "between strains of ±0.5%": -2.66}}}, "tetragonal (P4₂/nmc)": {"orientation": "It has its fourfold axis at about 45° to the film's normal.", "mean_static_permittivity": {"r²SCAN+rVV10": 25.2, "r²SCAN": 25.4, "PBEsol": 26.1, "LDA": 26.2}, "static_permittivity_normal_to_the_film": {"r²SCAN+rVV10": 23.1, "r²SCAN": 23.4, "PBEsol": 23.9, "LDA": 23.7}, "static_permittivity's_principal_values": {"r²SCAN+rVV10": [18.3, 27.5, 29.9], "r²SCAN": [18.7, 27.5, 29.9], "PBEsol": [19.6, 27.8, 31.0], "LDA": [18.9, 27.2, 32.4]}, "mean_optical_permittivity": {"r²SCAN+rVV10": 4.68, "r²SCAN": 4.66, "PBEsol": 5.08, "LDA": 5.11}, "gap_eV": {"r²SCAN+rVV10": 5.32, "r²SCAN": 5.35, "PBEsol": 4.73, "LDA": 4.69, "HSE06": 6.51}, "lattice_constants_A": {"r²SCAN+rVV10": [5.038, 5.169, 5.189], "r²SCAN": [5.049, 5.181, 5.208], "PBEsol": [5.036, 5.168, 5.182], "LDA": [4.997, 5.127, 5.128]}, "share_of_Hf_and_Zr_with_eight_bonds_of_those_that_vacancies_allow": {"r²SCAN+rVV10": 0.0, "r²SCAN": 0.0, "PBEsol": 0.0, "LDA": 0.25}, "what_explains_them_in_r²SCAN+rVV10": {"angles_deg": [90.0, 94.1, 90.0], "volume_per_cation_site_A3": 33.7, "density_g_per_cm3": 10.371, "by_element": {"Hf": {"coordination": 6.4, "bond_A": 2.126, "bader_charge_e": 2.73, "mean_born_charge_e": 5.18, "shift_against_O_pm_per_MV_per_cm": 0.54}, "O": {"coordination": 3.3, "bond_A": 2.131, "bader_charge_e": -1.37, "mean_born_charge_e": -2.59}}, "mean_stress_in_the_plane_GPa": 2.4, "anions'_mean_tetragonal_shift_along_a_b_c_A": [0.0, 0.0, 0.3], "effective_polar_frequency_per_cm": 272, "ions'_part_of_the_permittivity_33": {"linear": 13.9, "between fields of ±1 MV/cm": 13.9}}}, "monoclinic (P2₁/c)": {"orientation": "It has its long axis (when stress-free) at about 45° to the film's normal, its twofold axis in the film's plane and the normal within its obtuse angle.", "mean_static_permittivity": {"r²SCAN+rVV10": 17.4, "r²SCAN": 17.7, "PBEsol": 18.3, "LDA": 17.6}, "static_permittivity_normal_to_the_film": {"r²SCAN+rVV10": 19.0, "r²SCAN": 19.3, "PBEsol": 19.8, "LDA": 19.0}, "static_permittivity's_principal_values": {"r²SCAN+rVV10": [14.7, 17.8, 19.9], "r²SCAN": [14.6, 18.3, 20.3], "PBEsol": [15.1, 18.8, 21.0], "LDA": [14.7, 17.9, 20.1]}, "mean_optical_permittivity": {"r²SCAN+rVV10": 4.69, "r²SCAN": 4.66, "PBEsol": 5.08, "LDA": 5.11}, "gap_eV": {"r²SCAN+rVV10": 4.95, "r²SCAN": 4.92, "PBEsol": 4.34, "LDA": 4.35, "HSE06": 6.1}, "lattice_constants_A": {"r²SCAN+rVV10": [5.115, 5.169, 4.989], "r²SCAN": [5.143, 5.181, 4.997], "PBEsol": [5.119, 5.168, 4.982], "LDA": [5.063, 5.127, 4.944]}, "what_explains_them_in_r²SCAN+rVV10": {"angles_deg": [90.0, 95.6, 90.0], "volume_per_cation_site_A3": 32.82, "density_g_per_cm3": 10.651, "by_element": {"Hf": {"coordination": 6.7, "bond_A": 2.114, "bader_charge_e": 2.72, "mean_born_charge_e": 5.16, "shift_against_O_pm_per_MV_per_cm": 0.5}, "O": {"coordination": 3.4, "bond_A": 2.111, "bader_charge_e": -1.36, "mean_born_charge_e": -2.58}}, "mean_stress_in_the_plane_GPa": -8.4, "effective_polar_frequency_per_cm": 354, "ions'_part_of_the_permittivity_33": {"linear": 14.4, "between fields of ±1 MV/cm": 14.4}}}}, "changes": {"from": "HfO2, as a (101) film at 0% biaxial strain", "the polar phase's static permittivity normal to the film": {"r²SCAN+rVV10": 1.9, "r²SCAN": 3.6, "PBEsol": 2.2, "LDA": 1.5, "methods_agree_on_the_sign": "yes"}, "the polar phase's e33, in C/m²": {"r²SCAN+rVV10": -0.67, "r²SCAN": -1.82, "PBEsol": -0.76, "LDA": -0.22, "methods_agree_on_the_sign": "yes"}, "the polar phase's d33 with its plane clamped, in pm/V": {"r²SCAN+rVV10": 0.97, "r²SCAN": 0.43, "PBEsol": 1.06, "LDA": 1.2, "methods_agree_on_the_sign": "yes"}, "the tetragonal phase's static permittivity normal to the film, with its fourfold axis at about 45° to the film's normal": {"r²SCAN+rVV10": -38.0, "r²SCAN": -63.5, "PBEsol": -41.5, "LDA": -21.8, "methods_agree_on_the_sign": "yes"}}, "r²SCAN+rVV10_structure_of_the_polar_phase": {"cell_A": [[10.505, -0.001, -0.281], [0.0, 10.338, 0.0], [-0.271, -0.001, 10.109]], "fractional_positions": {"Hf": "0.9845 0.9901 0.0015; 0.9845 0.9901 0.5015; 0.0155 0.7541 0.7487; 0.0155 0.7541 0.2487; 0.9845 0.4901 0.0015; 0.9845 0.4901 0.5015; 0.0155 0.2541 0.7487; 0.0155 0.2541 0.2487; 0.7656 0.9959 0.7487; 0.7656 0.9959 0.2487; 0.7344 0.7598 0.0015; 0.7344 0.7598 0.5015; 0.7656 0.4959 0.7487; 0.7656 0.4959 0.2487; 0.7344 0.2598 0.0015; 0.7344 0.2598 0.5015; 0.4845 0.9901 0.0015; 0.4845 0.9901 0.5015; 0.5155 0.7541 0.7487; 0.5155 0.7541 0.2487; 0.4845 0.4901 0.0015; 0.4845 0.4901 0.5015; 0.5155 0.2541 0.7487; 0.5155 0.2541 0.2487; 0.2656 0.9959 0.7487; 0.2656 0.9959 0.2487; 0.2344 0.7598 0.0015; 0.2344 0.7598 0.5015; 0.2656 0.4959 0.7487; 0.2656 0.4959 0.2487; 0.2344 0.2598 0.0015; 0.2344 0.2598 0.5015", "O": "0.8591 0.8607 0.8757; 0.8856 0.8586 0.6254; 0.8591 0.8607 0.3757; 0.8856 0.8586 0.1254; 0.9335 0.5934 0.8255; 0.8208 0.5932 0.5750; 0.9335 0.5934 0.3255; 0.8208 0.5931 0.0750; 0.8591 0.3607 0.8757; 0.8856 0.3586 0.6254; 0.8591 0.3607 0.3757; 0.8856 0.3586 0.1254; 0.9335 0.0934 0.8255; 0.8208 0.0931 0.5750; 0.9335 0.0934 0.3255; 0.8208 0.0932 0.0750; 0.6091 0.8893 0.8758; 0.6356 0.8914 0.6255; 0.6091 0.8893 0.3758; 0.6356 0.8914 0.1254; 0.6835 0.6566 0.8254; 0.5708 0.6568 0.5750; 0.6835 0.6566 0.3254; 0.5708 0.6568 0.0750; 0.6091 0.3893 0.8758; 0.6356 0.3914 0.6255; 0.6091 0.3893 0.3758; 0.6356 0.3914 0.1255; 0.6835 0.1566 0.8254; 0.5708 0.1568 0.5750; 0.6835 0.1566 0.3254; 0.5708 0.1568 0.0750; 0.3591 0.8607 0.8757; 0.3856 0.8586 0.6254; 0.3591 0.8607 0.3757; 0.3856 0.8586 0.1254; 0.4335 0.5934 0.8255; 0.3208 0.5932 0.5750; 0.4335 0.5934 0.3255; 0.3208 0.5932 0.0750; 0.3591 0.3607 0.8757; 0.3856 0.3586 0.6254; 0.3591 0.3607 0.3757; 0.3856 0.3586 0.1254; 0.4335 0.0934 0.8255; 0.3208 0.0931 0.5750; 0.4335 0.0934 0.3255; 0.3208 0.0932 0.0750; 0.1091 0.8893 0.8758; 0.1356 0.8914 0.6255; 0.1091 0.8893 0.3758; 0.1356 0.8914 0.1255; 0.1835 0.6566 0.8254; 0.0708 0.6568 0.5750; 0.1835 0.6566 0.3254; 0.0708 0.6568 0.0750; 0.1091 0.3893 0.8758; 0.1356 0.3914 0.6255; 0.1091 0.3893 0.3758; 0.1356 0.3914 0.1255; 0.1835 0.1566 0.8254; 0.0708 0.1568 0.5750; 0.1835 0.1566 0.3254; 0.0708 0.1568 0.0750"}}, "notes_on_the_results": {"doubts": ["The methods disagree widely on the polar phase's e33, in C/m²: from -3.09 to -1.69.", "In every method the tetragonal cell has distorted with the cell's own period, and only 0 to 25% of the Hf and Zr that could have eight bonds keep them. That can halve its permittivity."]}, "run_times": ["one phase's search with PET-MAD, and its r²SCAN+rVV10 relaxations in our DFT code, 3 runs (96 atoms): 83 to 106 s each on 4 vCPUs (AMD EPYC).", "one phase's r²SCAN+rVV10 relaxations in our DFT code as a clamped film, with starts and steps from PET-MAD, 3 runs (96 atoms): 118 to 651 s each on 8 vCPUs (AMD EPYC, Intel Xeon).", "r²SCAN+rVV10 relaxations and responses to fields and strains, for 3 phases, in our DFT code (96 atoms): 3,823 s on 16 vCPUs (AMD EPYC).", "the phases relaxed again in r²SCAN, in our DFT code, with steps from PET-MAD (96 atoms): 331 s on 8 vCPUs (Intel Xeon).", "r²SCAN relaxations and responses to fields and strains, for 3 phases, in our DFT code (96 atoms): 2,909 s on 16 vCPUs (Intel Xeon).", "the phases relaxed again in PBEsol, in our DFT code, with steps from PET-MAD (96 atoms): 231 s on 8 vCPUs (AMD EPYC).", "PBEsol relaxations and responses to fields and strains, for 3 phases, in our DFT code (96 atoms): 7,376 s on 16 vCPUs (Intel Xeon).", "the phases relaxed again in LDA, in our DFT code, with steps from PET-MAD (96 atoms): 250 s on 8 vCPUs (AMD EPYC).", "LDA relaxations and responses to fields and strains, for 3 phases, in our DFT code (96 atoms): 3,319 s on 16 vCPUs (Intel Xeon).", "HSE06 single points in our DFT code, with a search for lower electronic states (96 atoms): 31 s on one H100."]}